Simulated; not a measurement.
{"formula": "SiC", "space_group": "P6_3mc", "property": "point defect", "of": {"defect": "N on C's site", "site": ["C", "2a", 0, 0, 0.297]}, "method": {"name": "r²SCAN supercell at one k-point, searched from several starting structures in PBEsol, corrected for its size, and set against HSE06's band edges", "program": "VASP 6.6.1, with our DFT code for the band edges and the permittivity, and pydefect 0.10.1 for the correction", "known_error": "Twenty donors' levels were 0.15 eV from measured ones on average, but the seven deeper than 0.1 eV were 0.4 off and the worst 1.4; formation energies were 0.5 eV off for Schottky and Frenkel pairs, nearly all in halides, and a like calculation of neutral oxygen vacancies was 0.8 eV off."}, "notes": ["The remaining notes are on the crystal's structure and ground state.", "The gap in r²SCAN is typically 20 to 30% too narrow, by our tests."], "caution": "Some of these results are doubtful; see the notes after them.", "values": {"host_band_gap_eV": 2.87, "stable_charges": [1, 0], "further_charges_may_be_stable": true, "transition_levels": [{"charges": "+1/0", "above_valence_band_eV": 2.8, "below_conduction_band_eV": 0.07, "kind": "shallow donor"}], "formation_energy_with_fermi_level_at_valence_band_top_eV": {"+1": -1.29, "0": 1.51}, "formation_energy_with_fermi_level_in_mid_gap_eV": 0.14, "growth_for_these_energies": {"favours_the_defect": "most", "chemical_potentials_from_elements_at_0_K_eV": {"N": -2.25, "C": -0.6}, "in_equilibrium_with": ["elemental Si", "solid Si₃N₄ from the Materials Project"]}}, "measured": ["Measured on SiC (4H, P63mc): defect level below the conduction band 55 meV, or 0.055 eV (for N, donor).", "Measured on SiC (6H, P63mc): defect level below the conduction band 0.142 eV (for N, donor).", "Measured on SiC (4H, P63mc): defect level below the conduction band 0.053 eV (single crystal, for N, donor, hexagonal site, N_D 3.8e18 cm-3, Hall effect).", "Measured on SiC (4H, P63mc): defect level below the conduction band 0.054 eV (for N, donor, hexagonal site).", "Measured on SiC (6H, P63mc): defect level below the conduction band 140 meV (for N, donor, cubic C site).", "Measured on SiC (phase not stated): defect level below the conduction band 0.07 eV (for N, donor, approximate value)."], "structure": {"cell": {"a": 3.078, "c": 40.289}, "sites": [["Si", "2a", 0, 0, 0], ["Si", "2a", 0, 0, 0.125], ["Si", "2a", 0, 0, 0.2501], ["Si", "2b", "1/3", "2/3", 0.0625], ["Si", "2b", "1/3", "2/3", 0.3125], ["Si", "2b", "1/3", "2/3", 0.4376], ["Si", "2b", "1/3", "2/3", 0.6876], ["Si", "2b", "1/3", "2/3", 0.8751], ["C", "2a", 0, 0, 0.0469], ["C", "2a", 0, 0, 0.1719], ["C", "2a", 0, 0, 0.297], ["C", "2b", "1/3", "2/3", 0.1095], ["C", "2b", "1/3", "2/3", 0.3594], ["C", "2b", "1/3", "2/3", 0.4844], ["C", "2b", "1/3", "2/3", 0.7346], ["C", "2b", "1/3", "2/3", 0.9221]], "relaxed_in": "r²SCAN", "starting_structure": "a calculated one from the Materials Project"}, "ground_state": {"method": "r²SCAN", "program": "our DFT code", "energy_above_hull_meV_per_atom": 0, "magnetic_order": "none"}, "notes_on_the_results": {"notes": ["Charges from +1 to −1 were calculated, in a supercell of 288 atoms whose images lie 9.2 Å apart. There, at one mean-value k-point, away from Γ, VASP relaxed twelve defect structures with PBEsol, and then, with r²SCAN, the best at each charge that the defect held. A relaxation stops, often at its first step in the second functional, once it is predicted to gain under 4 meV more in the first or 8 meV in the second, and that gain is counted. One that runs out of steps may have up to 50 meV left. The size correction (after Kumagai and Oba) uses a static permittivity of 9.8 to 10.3 by axis. Of three sites it is on the one that is lowest at a charge of +1, by 0.01 and 0.06 eV in PBEsol. Its other charges were started only there, and on another site its levels may differ. Of the eight sites that C has, only three were calculated.", "Aligned by the mean electrostatic potential, HSE06's valence-band top lies 0.49 eV below r²SCAN's, and its conduction-band bottom 0.03 eV above r²SCAN's, whose gap is 2.35 eV with the supercell's settings. Unless it is said below, a deep level stays put while those edges move, so its depth changes by that edge's shift.", "The level (+1/0) is shallow: no deeper state of its electron was found by a search that began in PBEsol, and a hydrogen-like model with a calculated band mass of 0.51 free-electron masses binds it by roughly 0.07 eV.", "At a charge of +1, it has 4 Si at 1.91 Å, where C had 4 Si at 1.89 Å.", "At a charge of −1 the extra electrons spread widely from each of the search's usual starting structures that settled in PBEsol, whose conduction band lies too low. So four distorted starting structures were relaxed again at a k-point where that band lies 0.49 eV higher. None gave a settled structure with those electrons localised in the gap. A DX centre isn't ruled out.", "With the Fermi level at the valence-band top, the formation energy is 4.53 eV at a charge of −1. By these runs that charge is never stable, and in a larger cell the defect may not keep it.", "N₂ is taken as no richer than at 1000 K and 1 bar, and all else is at 0 K. With the Fermi level less than 1.29 eV above the valence-band top its energy is below zero, so it would form until it had pushed the Fermi level back.", "Only the nearest neighbours are listed, so longer bonds may be left out. HSE06 often makes so wide a gap too narrow, by a few tenths of an eV or, in the widest, by over 2 eV, so levels may lie further from one edge or both than is given, and one just inside the true gap may be missed. The edges' error also passes into the formation energies of charged states, and of those with a shallow or localised carrier.", "The remaining notes are on the crystal's structure and ground state.", "One structure of this formula that might lie lower, SiC (a second form in space group R3m, with 98 atoms in its primitive cell), went uncalculated, so the energy above the hull may be too low."]}, "run_times": {"this_property": ["Our DFT code, r²SCAN single point (32 atoms, 64 k-points): 8 s on 4 vCPUs (AMD EPYC).", "Our DFT code, HSE06 single point (32 atoms, 64 k-points): 62 s on 16 vCPUs (AMD EPYC).", "Our DFT code, r²SCAN single point with band energies (32 atoms, 100 k-points, bands at 4 k-points): 11 s on 4 vCPUs (AMD EPYC).", "Our DFT code, r²SCAN DFPT Γ-point phonons, permittivity and Born charges with their ground state (32 atoms, 64 k-points, further k-points of its own for the field's response): 94 s on 16 vCPUs (AMD EPYC).", "pydefect, finite-size charge corrections, 12 runs: 3 to 7 s each on 4 vCPUs, summing to 60 s.", "Its runs, timed or not, include those on the perfect crystal, and any on an element, but not those behind its hull of competing phases."]}}